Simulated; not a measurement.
{"formula": "SbSe2", "space_group": "C2/m", "property": "effective masses", "method": {"name": "r²SCAN+rVV10 without spin–orbit coupling or phonons, as the bare bands' conductivity masses, averaged over each edge's carriers at 300 K", "program": "The DFT code and BoltzTraP2 26.3.1", "known_error": "Our tests don't cover masses that fail their checks, or that are from a gap under 0.1 eV."}, "notes": ["The remaining notes are on the crystal's structure and ground state.", "Without spin–orbit coupling, a narrow gap in r²SCAN+rVV10 of a compound of Sb, Te, Hg or Tl can be too wide as well as too narrow."], "caution": "Some of these results are doubtful; see the notes after them.", "values": {"electron_mass_mₑ": null, "hole_mass_mₑ": null}, "structure": {"cell": {"a": 16.319, "b": 4.06, "c": 12.188, "beta": 125.35}, "sites": [["Sb", "4i", 0.1191, 0, 0.4163], ["Sb", "4i", 0.1879, 0, 0.076], ["Se", "4i", 0.1635, 0, 0.8455], ["Se", "4i", 0.2913, 0, 0.6509], ["Se", "4i", 0.4119, 0, 0.4441], ["Se", "4i", 0.4672, 0, 0.0652]], "relaxed_in": "r²SCAN+rVV10", "starting_structure": "a calculated one from the Alexandria database"}, "ground_state": {"method": "r²SCAN+rVV10", "program": "dft", "energy_above_hull_meV_per_atom": 0, "magnetic_order": "none"}, "notes_on_the_results": {"notes": ["Carrier masses, by BoltzTraP2 on the DFT code's bands in r²SCAN+rVV10 without spin–orbit coupling, whose gap is 0.89 eV. They are averaged over the carriers in all of a band edge's valleys at 300 K, with one relaxation time. Below, k is in the reciprocal axes of the conventional cell. The figures in these notes are only a guide, and aren't given as values.", "Electrons, whose edge lies at a point near k = (0.62, 0, −0.64): 0.21 mₑ along b, 0.28 at 11° from a and 0.93 at 11° from the normal to the ab plane, with a harmonic mean of 0.32. Within the layers the mass runs from 0.21 mₑ along b to 0.29 along a, with a harmonic mean of 0.24. Their band comes within 0.02 eV of that edge at a point near k = (0.58, 0, −0.21). Their density-of-states mass, with all bands and valleys, is 0.88 mₑ. At the edge's own wavevector, the next band lies 0.50 eV higher. Among the states within 0.1 eV of the edge, that vertical distance falls to about 0.10 eV.", "Holes, whose edge lies at a point near k = (1, 0.25, −0.47): 0.17 mₑ along b, 0.26 along a and 2.40 normal to the ab plane, with a harmonic mean of 0.30. Within the layers the mass runs from 0.17 mₑ along b to 0.26 along a, with a harmonic mean of 0.21. Their density-of-states mass, with all bands and valleys, is 0.68 mₑ. At the edge's own wavevector, the next band lies 0.26 eV lower. Among the states within 0.1 eV of the edge, that vertical distance falls to about 0.12 eV.", "The interpolation failed our checks on a uniform k-mesh of 160 points, so these masses are from one of 450, with any finer points near the band edges.", "These masses aren't settled, since they fail our usual checks: an interpolated band edge lies 30 meV from the calculated one.", "The remaining notes are on the crystal's structure and ground state.", "Learned potentials relaxed some other structures of this formula and put them higher, and DFT didn't calculate them, so one may still be lower."]}, "run_times": {"this_property": ["r²SCAN+rVV10 single point with band energies, 17 runs (12 atoms, 36 k-points): from 9 s (bands at 51 k-points) to 72 s (bands at 1,064 k-points) on 16 vCPUs (AMD EPYC), summing to 9.1 min.", "r²SCAN+rVV10 single point with band energies, 2 runs (12 atoms, 36 k-points, bands at 2 k-points): 9 to 10 s each on 4 vCPUs (AMD EPYC).", "BoltzTraP2, band interpolation and Boltzmann transport (12 atoms, 5 bands, 820 irreducible k-points): 24 s on 4 vCPUs (AMD EPYC).", "BoltzTraP2, band interpolation and Boltzmann transport (12 atoms, 5 bands, 2,341 irreducible k-points): 1.7 min on 32 vCPUs (AMD EPYC).", "Together these used 3.4 vCPU-hours."]}}